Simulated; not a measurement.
{"formula": "Ti6TaZn5", "space_group": "Immm", "property": "magnetic ground state among collinear orders", "method": {"name": "r²SCAN", "program": "dft", "known_error": "On metals with no moment on V to Ni or in an f shell in our tests, it told rightly whether a magnet has a net moment or is an antiferromagnet in 4 of 7, gave moments to 7 of 18 that have no magnetic order, and made weak magnets' moments several times too large. Its competing phases and elements may have used any of our builds. Put on one zero, their energies agreed within 0.13 meV per atom in nine of ten, but about one magnetic run in fifty ended in another state."}, "notes": ["The moments are spins alone, and a site's is that within a sphere whose radius is about 0.4 of its atom's shortest bond.", "A label such as Ti2 counts that element's sites, in the structure's order.", "The values with spin–orbit coupling rest on a further run, with no atom moved and the spins started along c. All the others leave it out."], "caution": "Some of these results are doubtful; see the notes after them.", "values": {"magnetic_order": "antiferromagnetic", "kind_of_order_is_decided_in_this_method": true, "net_moment_μB_per_formula_unit": 0.0, "site_moments_μB": {"Ti2": [0.42, -0.42], "Ta": [0.18, -0.18]}, "with_spin_orbit": {"sizes_of_spin_moments_μB": {"Ti": {"from": 0.0, "to": 0.43}, "Ta": 0.18}}, "without_it_on_the_same_k_points": {"sizes_of_spin_moments_μB": {"Ti": {"from": 0.0, "to": 0.43}, "Ta": 0.18}}, "list_of_orders": [{"order": "the ground state's order (spins opposed in all of the Ta–Ti2 pairs at 2.73 Å, none of the Ti2–Ti2 pairs at 3.13 Å, half at 3.16 Å, half at 4.45 Å and 2/3 at 4.49 Å)", "energy_meV_per_magnetic_atom": -4.7}, {"order": "spins opposed in all of the Ta–Ti2 pairs at 2.73 Å, none of the Ti2–Ti2 pairs at 3.13 Å, all at 3.16 Å, all at 4.45 Å and none at 4.49 Å (0.3 μB on Ti)", "energy_meV_per_magnetic_atom": -2.7}, {"order": "spins opposed in all of the Ti2–Ti2 pairs at 3.13 Å, none at 3.16 Å, all at 4.45 Å and 1/3 at 4.49 Å (no moment on Ta)", "energy_meV_per_magnetic_atom": -0.2}, {"order": "parallel spins (0.3 μB on Ti and 0.1 μB on Ta)", "energy_meV_per_magnetic_atom": 0}]}, "structure": {"cell": {"a": 4.491, "b": 6.244, "c": 13.455}, "sites": [["Ti", "4g", 0, 0.2527, 0], ["Ti", "8l", 0, 0.2503, 0.3327], ["Ta", "2b", 0, 0.5, 0.5], ["Zn", "2c", 0.5, 0.5, 0], ["Zn", "4i", 0, 0, 0.1614], ["Zn", "4j", 0.5, 0, 0.3332]], "relaxed_in": "r²SCAN", "starting_structure": "a calculated one from the Alexandria database"}, "ground_state": {"method": "r²SCAN", "program": "dft", "energy_above_hull_meV_per_atom": 49}, "notes_on_the_results": {"notes": ["By their coarse meshes of k-points, the list's energies can be several meV off.", "Spins are parallel out to 3.12 Å, and opposed in half of the Ti2–Ti2 pairs at 3.16 Å and in half at 4.44 Å. The spins form (101) layers 1.4 to 2.8 Å apart, two up and two down. DFT often gives a metal weak moments that the real one lacks, so this one's may not be real.", "This is the lowest state found from 18 collinear starts. The list's distances and energies, per magnetic atom, are from rougher runs with fewer k-points, on the structure relaxed from parallel spins. With the two compared states relaxed and with the full k-points, this state lies 5.0 meV per magnetic atom below parallel spins. The list leaves out further states, from +1.7 up. The atoms that count as magnetic here are 2/3 of the Ti.", "In its magnetic order, a distortion strains the crystal by up to 0.9% and shifts atoms by up to 0.05 Å, which is averaged out in the structure that is given."]}}